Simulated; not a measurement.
{"formula": "Cs2NaGaCl6", "space_group": "P-3m1", "property": "Bader charges", "method": {"name": "r²SCAN+rVV10, with Bader's analysis of the density", "program": "our DFT code", "known_error": "In our tests on over 100 crystals, our DFT code's and VASP's mean charges of an element differed by 0.01 e in the median, and by about 0.3 e at most, in perchlorates, where our DFT code's match a calculation with all the electrons."}, "notes": ["A Bader charge is not an oxidation state: in a salt it's usually smaller, and in an alloy it also counts how the atoms share the space.", "Our own script averages the atoms' charges, and gives any maximum of the density on a bond between two like atoms of a non-metal or metalloid to those atoms.", "The remaining notes are on the crystal's structure and ground state.", "The gap of a halide in r²SCAN+rVV10 is typically 25 to 35% too narrow, by our tests."], "caution": "The crystal's structure or ground state is in some doubt; see the notes after the results.", "structure": {"cell": {"a": 7.149, "c": 6.375}, "sites": [["Cs", "2d", "1/3", "2/3", 0.2546], ["Na", "1a", 0, 0, 0], ["Ga", "1b", 0, 0, 0.5], ["Cl", "6i", 0.1586, 0.8414, 0.714]], "relaxed_in": "r²SCAN+rVV10", "starting_structure": "a calculated one from the Alexandria database"}, "values": {"mean_charges_e": {"Cs": 0.88, "Na": 0.87, "Ga": 1.68, "Cl": -0.72}, "mean_basin_volumes_Å3": {"Cs": 37.9, "Na": 8.3, "Ga": 9.1, "Cl": 31.4}}, "ground_state": {"method": "r²SCAN+rVV10", "program": "our DFT code", "energy_above_hull_meV_per_atom": 21, "magnetic_order": "none"}, "notes_on_the_results": {"notes": ["The remaining notes are on the crystal's structure and ground state.", "Another structure of this formula, one from the Materials Project in space group Fm-3m, lies 15 meV per atom below the crystal."]}, "run_times": {"this_property": ["Our DFT code, r²SCAN+rVV10 single point with Bader charges (10 atoms, 162 k-points): 33 s on 4 vCPUs (Intel Xeon)."]}}